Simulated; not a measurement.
{"formula": "SrPdIn6", "space_group": "P4/mmm", "property": "optical response and colour of a metal", "method": {"name": "r²SCAN", "program": "dft", "known_error": "In our tests on 21 metals, its reflectance near 633 nm missed the measured one by 4 percentage points in the median, but by 19 to 28 in copper, TiN and AuAl₂, and in an earlier test by 38 in VN."}, "notes": ["The spectrum is that of independent particles, without local fields or spin–orbit coupling. The free electrons' damping isn't calculated, but taken as 0.1 eV. The transitions between bands are smeared by 0.1 eV, and their lifetimes, which would smooth peaks and dips, are left out.", "A reflectance is a flat surface's at normal incidence, and the colour is that of its mirror reflection in daylight. They and ε are means over polarisations. The film is free-standing and has that mean ε, and the sunlight is AM1.5G. The sphere is far smaller than the wavelength, and a value for a range is a mean over photon energy.", "The lowest plasmon is taken as the first energy at which ε₁ rises through zero with an ε₂ under 2, or under 5 if that zero is sharp. The strongest peak of energy loss can lie far higher. Over 8 eV ε₁ often grazes zero, so the plasmon can be many eV wide, and another zero could have counted. Its energy hasn't been tested against measurement."], "values": {"unscreened_plasma_energy_of_free_electrons_eV": 5.45, "least_unscreened_plasma_energy_over_polarisations_eV": 4.2, "polarisation_of_plasmon_and_onset": "across c", "lowest_plasmon_eV": 11.1, "interband_onset_eV": null, "reflectance_percent": {"450 nm": 65, "550 nm": 63, "633 nm": 65, "650 nm": 65}, "permittivity_at_633_nm": {"ε1": -9.6, "ε2": 25}, "interband_ε2": {"0.5 eV": 49, "0.75 eV": 36, "1 eV": 24, "1.25 eV": 24, "1.5 eV": 24, "2 eV": 24, "3 eV": 13, "5 eV": 4.1}, "plasmonic_quality_−ε1/ε2_at_633_nm": 0.38, "colour_CIELAB": {"L*": 84, "a*": 1, "b*": -1, "C*": 1}, "sunlight_absorbed_by_an_opaque_piece_percent": 34, "daylight_through_a_10_nm_film_percent": 19, "width_of_hyperbolic_range_eV": 0.0, "absorption_of_a_small_sphere_in_water_um2_per_um3": {"400 to 700 nm": 13, "700 to 1350 nm": 5.1}, "mean_interband_ε2_from_800_to_2500_nm": 30}, "structure": {"cell": {"a": 4.744, "c": 9.228}, "sites": [["Sr", "1a", 0, 0, 0], ["Pd", "1b", 0, 0, 0.5], ["In", "2h", 0.5, 0.5, 0.1496], ["In", "4i", 0, 0.5, 0.3372]], "relaxed_in": "r²SCAN", "starting_structure": "a calculated one from the Alexandria database"}, "ground_state": {"method": "r²SCAN", "program": "dft", "energy_above_hull_meV_per_atom": 5, "magnetic_order": "none"}, "notes_on_the_results": {"notes": ["The free electrons' plasma energy is 5.45 eV (6.0 across c and 4.2 along c). The plasmon is given for light polarised across c, where the crystal conducts best. That polarisation's ε₁ first rises through zero at 1.54 eV, but with an ε₂ of 24 that is too damped to count as a plasmon. The lowest zero that is sharp, or has little loss, is the plasmon at 11.10 eV.", "Up to 8 eV, the mean ε₂ of the transitions between bands has a local peak of 32 at 1.8 eV. For light polarised across c, the ε₂ of the transitions between bands is already over 1 at 0.3 eV, the lowest energy that is looked at, so no onset is given. A clear window, in which it stays under 1 just above the plasmon, is looked for only where the plasmon lies under 5 eV.", "At 633 nm, by axis, ε is −14 + 26i across c and −1.2 + 24i along c. Depending on the polarisation, it reflects 69% across c and 58% along c, a contrast of 11 points.", "The absorption of a small sphere of it in water has no strong, clear peak between 0.5 and 5 eV, but rises to 121 μm² per μm³ by 5 eV. The sphere's plasmon needs ε₁ near −3.5 and a small ε₂.", "From 1.54 eV to 1.63 eV, ε₁ is negative for one polarisation and positive for another. But to count as hyperbolic it has to be larger in size than ε₂ in both, and no such range is 0.05 eV wide. Within that stretch it comes nearest at 1.59 eV, where ε is 1.4 + 26i across c and −1.2 + 25i along c."]}, "run_times": {"this_property": ["r²SCAN single point with independent-particle optics (8 atoms, 294 k-points, 68 empty bands): 20 min on 4 vCPUs (AMD EPYC)."]}}